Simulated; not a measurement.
{"material": "Zn₀.₈₇₅Mg₀.₁₂₅S₀.₆₈₇₅Te₀.₃₁₂₅/AlAs on Ge(110)", "family": "junctions between semiconductors of different families", "design": {"substrate": "Ge", "face": "110", "first": "Zn0.875Mg0.125S0.6875Te0.3125", "second": "AlAs"}, "junction": "Zn₀.₈₇₅Mg₀.₁₂₅S₀.₆₈₇₅Te₀.₃₁₂₅/AlAs on Ge(110)", "substrate": "Ge", "face": "110", "method": "VASP. Each layer is strained to the substrate's lattice and relaxed in r²SCAN+rVV10. Its band edges are HSE06's, plus the shift that spin–orbit coupling gives the valence edge in r²SCAN. A superlattice of the two, relaxed in r²SCAN, lines them up. An alloy's conduction edge is the centre of its lowest unfolded valley. Its valence edge comes from the centre of its cell's three top levels, split again by the standard three-band formula, with its parents' calculated splitting under this strain and the cell's own strength of spin–orbit coupling.", "check_against_measurements": {"summary": "Against 14 measured junctions between families, the barrier for holes missed by 0.38 eV on average and by up to 0.75. Ten have germanium or its tin alloy as one side, six of them from one laboratory, and all ten steps came out too large in size. Only two join a III–V to a II–VI, and both came out about 0.2 eV too small. The other two, with silicon and copper chloride, came out 0.6 eV too small, and silicon-rich layers were left out of these rules after that was seen. Ten were measured on (001), where the offset depends on the interface's make-up, and all were calculated on (110). Barriers for electrons missed by 0.34 on average, their changes were no better than predicting none, and the gaps weren't scored.", "properties": {"barrier for holes": {"bar": "missed, with values 0.38 eV off on average against a bar of 0.34, though its error in a change is 0.17 where predicting no change has 0.49", "least_change_taken_as_resolved": "0.65 eV"}}, "failed": {"barrier for electrons": "an error in a change of 0.34 eV, against a bar of 0.17 and 0.33 for predicting no change"}}, "limits": "The atoms are at rest and the interfaces abrupt. Each layer is taken as coherent and uniform, whether or not it could be grown so. This method's gaps are mostly too small, by up to about 0.3 eV in cubic III–V compounds, 0.5 in cubic II–VI ones and 0.9 in ZnO, so it can close a narrow gap that is really open. Real interfaces between families mix and dope each other, which is left out. Against the centre of the top levels in cells of 256 atoms, in r²SCAN without spin–orbit coupling, an alloy's valence edge was mostly within 0.04 eV, but up to 0.12 too low in alloys of very unlike anions, whose highest, partly localised level lay up to 0.18 above it. The small cell also mixes the valleys, so the conduction edge can lie 0.3 eV above the cell's lowest level, and is then uncertain by about 0.1.", "definition": "A barrier is the step in energy that a carrier meets in passing from the first layer into the second, as the mean of the superlattice's two interfaces. For electrons it is the second layer's conduction edge less the first's, and for holes the first layer's valence edge less the second's.", "barriers_eV": {"HSE06": {"electrons": 0.142, "holes": -0.282}, "HSE06 with spin–orbit coupling": {"electrons": 0.142, "holes": -0.234}}, "alignment_as_calculated": "of type II, with electrons in the first layer and holes in the second, whose edges lie 1.83 eV apart, though its smaller barrier is near enough to zero for the method's error to change the type", "first_layer": {"material": "Zn0.875Mg0.125S0.6875Te0.3125", "cell": "one special quasirandom structure of 32 atoms", "unstrained_a_by_Vegards_law_A": 5.633, "mean_strain_in_plane_percent": 0.3, "strain_along_growth_axis_percent": -0.18, "mean_tensile_stress_in_plane_GPa": 0.5, "mean_bond_lengths_A": {"Mg–S": 2.43, "Mg–Te": 2.712, "Zn–S": 2.37, "Zn–Te": 2.59}, "band_gap_eV": {"HSE06": 2.202, "HSE06 with spin–orbit coupling": 2.06}, "HSE06_valleys_above_conduction_edge_eV": {"Γ": [0.0], "X": [1.14, 1.13, 1.11], "L": [1.14, 1.11, 1.22, 1.22], "Δ": [1.26, 1.25, 1.23]}, "splitting_of_top_two_valence_bands_from_its_parents_under_this_strain_eV": 0.02, "small_cells_own_highest_level_above_the_valence_edge_eV": 0.155, "structure_before_relaxing": {"cell_A": [[7.99, 0.0, 0.0], [0.0, 11.3, 0.0], [0.0, 0.0, 7.952]], "symbols": ["Zn", "S", "Zn", "S", "Zn", "Te", "Zn", "S", "Zn", "S", "Zn", "S", "Zn", "S", "Zn", "S", "Zn", "Te", "Mg", "S", "Zn", "Te", "Zn", "Te", "Zn", "S", "Zn", "Te", "Mg", "S", "Zn", "S"], "positions_A": [[0.0, 0.0, 0.994], [0.0, 1.412, 2.982], [1.998, 2.825, 2.982], [1.998, 4.238, 0.994], [0.0, 0.0, 4.97], [0.0, 1.412, 6.958], [1.998, 2.825, 6.958], [1.998, 4.238, 4.97], [0.0, 5.65, 0.994], [0.0, 7.062, 2.982], [1.998, 8.475, 2.982], [1.998, 9.888, 0.994], [0.0, 5.65, 4.97], [0.0, 7.062, 6.958], [1.998, 8.475, 6.958], [1.998, 9.888, 4.97], [3.995, 0.0, 0.994], [3.995, 1.412, 2.982], [5.993, 2.825, 2.982], [5.993, 4.238, 0.994], [3.995, 0.0, 4.97], [3.995, 1.412, 6.958], [5.993, 2.825, 6.958], [5.993, 4.238, 4.97], [3.995, 5.65, 0.994], [3.995, 7.062, 2.982], [5.993, 8.475, 2.982], [5.993, 9.888, 0.994], [3.995, 5.65, 4.97], [3.995, 7.062, 6.958], [5.993, 8.475, 6.958], [5.993, 9.888, 4.97]]}, "structure_after_relaxing": {"cell_A": [[7.99, 0.0, 0.0], [0.0, 11.3, 0.0], [0.0, 0.0, 7.952]], "symbols": ["Zn", "S", "Zn", "S", "Zn", "Te", "Zn", "S", "Zn", "S", "Zn", "S", "Zn", "S", "Zn", "S", "Zn", "Te", "Mg", "S", "Zn", "Te", "Zn", "Te", "Zn", "S", "Zn", "Te", "Mg", "S", "Zn", "S"], "positions_A": [[0.198, -0.052, 1.149], [0.144, 1.323, 3.018], [1.886, 2.959, 2.995], [1.971, 4.375, 1.027], [0.023, -0.177, 4.869], [0.027, 1.405, 6.975], [1.967, 3.116, 6.958], [1.904, 4.315, 4.938], [0.029, 5.761, 0.983], [0.056, 7.066, 2.98], [1.98, 8.435, 2.968], [1.947, 9.727, 1.009], [0.134, 5.817, 4.974], [0.065, 7.077, 6.952], [1.966, 8.468, 6.969], [1.981, 9.739, 4.958], [3.793, -0.204, 0.991], [3.932, 1.361, 3.005], [6.221, 2.797, 2.728], [6.004, 4.485, 0.966], [4.013, -0.318, 4.983], [3.94, 1.414, 6.952], [5.984, 2.996, 7.125], [6.015, 4.359, 4.945], [3.957, 5.747, 1.0], [3.941, 7.125, 2.916], [6.011, 8.276, 3.096], [6.031, 9.789, 1.012], [3.764, 5.85, 4.966], [3.938, 7.141, 7.025], [6.027, 8.308, 6.843], [6.034, 9.721, 4.953]]}}, "second_layer": {"material": "AlAs", "cell": "four atoms", "unstrained_a_by_Vegards_law_A": 5.665, "mean_strain_in_plane_percent": -0.26, "strain_along_growth_axis_percent": 0.2, "mean_tensile_stress_in_plane_GPa": -0.5, "mean_bond_lengths_A": {"Al–As": 2.45}, "band_gap_eV": {"HSE06": 2.061, "HSE06 with spin–orbit coupling": 1.967}, "HSE06_valleys_above_conduction_edge_eV": {"X": [0.01, 0.01, 0.0], "Δ": [0.16, 0.16, 0.15], "L": [0.87, 0.87, 0.82, 0.82], "Γ": [0.86]}, "r2SCAN_splitting_of_top_two_valence_bands_eV": 0.021, "structure_before_relaxing": {"cell_A": [[3.995, 0.0, 0.0], [0.0, 5.65, 0.0], [0.0, 0.0, 4.012]], "symbols": ["Al", "As", "Al", "As"], "positions_A": [[0.0, 0.0, 1.003], [0.0, 1.412, 3.009], [1.998, 2.825, 3.009], [1.998, 4.238, 1.003]]}, "structure_after_relaxing": {"cell_A": [[3.995, 0.0, 0.0], [0.0, 5.65, 0.0], [0.0, 0.0, 4.014]], "symbols": ["Al", "As", "Al", "As"], "positions_A": [[0.0, 0.002, 1.003], [-0.0, 1.411, 3.01], [1.998, 2.827, 3.01], [1.998, 4.236, 1.003]]}}, "superlattice_before_relaxing": {"cell_A": [[7.99, 0.0, 0.0], [0.0, 11.3, 0.0], [0.0, 0.0, 31.959]], "symbols": ["Zn", "S", "Zn", "S", "Zn", "Te", "Zn", "S", "Zn", "S", "Zn", "S", "Zn", "S", "Zn", "S", "Zn", "Te", "Mg", "S", "Zn", "Te", "Zn", "Te", "Zn", "S", "Zn", "Te", "Mg", "S", "Zn", "S", "Zn", "S", "Zn", "S", "Zn", "Te", "Zn", "S", "Zn", "S", "Zn", "S", "Zn", "S", "Zn", "S", "Zn", "Te", "Mg", "S", "Zn", "Te", "Zn", "Te", "Zn", "S", "Zn", "Te", "Mg", "S", "Zn", "S", "Al", "As", "Al", "As", "Al", "As", "Al", "As", "Al", "As", "Al", "As", "Al", "As", "Al", "As", "Al", "As", "Al", "As", "Al", "As", "Al", "As", "Al", "As", "Al", "As", "Al", "As", "Al", "As", "Al", "As", "Al", "As", "Al", "As", "Al", "As", "Al", "As", "Al", "As", "Al", "As", "Al", "As", "Al", "As", "Al", "As", "Al", "As", "Al", "As", "Al", "As", "Al", "As", "Al", "As", "Al", "As"], "positions_A": [[0.198, 11.248, 1.149], [0.144, 1.323, 3.018], [1.886, 2.959, 2.995], [1.971, 4.375, 1.027], [0.023, 11.123, 4.869], [0.027, 1.405, 6.975], [1.967, 3.116, 6.958], [1.904, 4.315, 4.938], [0.029, 5.761, 0.983], [0.056, 7.066, 2.98], [1.98, 8.435, 2.968], [1.947, 9.727, 1.009], [0.134, 5.817, 4.974], [0.065, 7.077, 6.952], [1.966, 8.468, 6.969], [1.981, 9.739, 4.958], [3.793, 11.096, 0.991], [3.932, 1.361, 3.005], [6.221, 2.797, 2.728], [6.004, 4.485, 0.966], [4.013, 10.982, 4.983], [3.94, 1.414, 6.952], [5.984, 2.996, 7.125], [6.015, 4.359, 4.945], [3.957, 5.747, 1.0], [3.941, 7.125, 2.916], [6.011, 8.276, 3.096], [6.031, 9.789, 1.012], [3.764, 5.85, 4.966], [3.938, 7.141, 7.025], [6.027, 8.308, 6.843], [6.034, 9.721, 4.953], [0.198, 11.248, 9.101], [0.144, 1.323, 10.97], [1.886, 2.959, 10.947], [1.971, 4.375, 8.979], [0.023, 11.123, 12.821], [0.027, 1.405, 14.927], [1.967, 3.116, 14.91], [1.904, 4.315, 12.89], [0.029, 5.761, 8.935], [0.056, 7.066, 10.932], [1.98, 8.435, 10.92], [1.947, 9.727, 8.961], [0.134, 5.817, 12.926], [0.065, 7.077, 14.904], [1.966, 8.468, 14.921], [1.981, 9.739, 12.91], [3.793, 11.096, 8.943], [3.932, 1.361, 10.957], [6.221, 2.797, 10.68], [6.004, 4.485, 8.918], [4.013, 10.982, 12.935], [3.94, 1.414, 14.904], [5.984, 2.996, 15.077], [6.015, 4.359, 12.897], [3.957, 5.747, 8.952], [3.941, 7.125, 10.867], [6.011, 8.276, 11.048], [6.031, 9.789, 8.964], [3.764, 5.85, 12.918], [3.938, 7.141, 14.977], [6.027, 8.308, 14.795], [6.034, 9.721, 12.904], [7.99, 0.002, 16.907], [7.99, 1.411, 18.914], [1.998, 2.827, 18.914], [1.998, 4.236, 16.907], [7.99, 0.002, 20.921], [7.99, 1.411, 22.928], [1.998, 2.827, 22.928], [1.998, 4.236, 20.921], [7.99, 0.002, 24.935], [7.99, 1.411, 26.942], [1.998, 2.827, 26.942], [1.998, 4.236, 24.935], [7.99, 0.002, 28.949], [7.99, 1.411, 30.956], [1.998, 2.827, 30.956], [1.998, 4.236, 28.949], [7.99, 5.652, 16.907], [7.99, 7.061, 18.914], [1.998, 8.477, 18.914], [1.998, 9.886, 16.907], [7.99, 5.652, 20.921], [7.99, 7.061, 22.928], [1.998, 8.477, 22.928], [1.998, 9.886, 20.921], [7.99, 5.652, 24.935], [7.99, 7.061, 26.942], [1.998, 8.477, 26.942], [1.998, 9.886, 24.935], [7.99, 5.652, 28.949], [7.99, 7.061, 30.956], [1.998, 8.477, 30.956], [1.998, 9.886, 28.949], [3.995, 0.002, 16.907], [3.995, 1.411, 18.914], [5.993, 2.827, 18.914], [5.993, 4.236, 16.907], [3.995, 0.002, 20.921], [3.995, 1.411, 22.928], [5.993, 2.827, 22.928], [5.993, 4.236, 20.921], [3.995, 0.002, 24.935], [3.995, 1.411, 26.942], [5.993, 2.827, 26.942], [5.993, 4.236, 24.935], [3.995, 0.002, 28.949], [3.995, 1.411, 30.956], [5.993, 2.827, 30.956], [5.993, 4.236, 28.949], [3.995, 5.652, 16.907], [3.995, 7.061, 18.914], [5.993, 8.477, 18.914], [5.993, 9.886, 16.907], [3.995, 5.652, 20.921], [3.995, 7.061, 22.928], [5.993, 8.477, 22.928], [5.993, 9.886, 20.921], [3.995, 5.652, 24.935], [3.995, 7.061, 26.942], [5.993, 8.477, 26.942], [5.993, 9.886, 24.935], [3.995, 5.652, 28.949], [3.995, 7.061, 30.956], [5.993, 8.477, 30.956], [5.993, 9.886, 28.949]]}, "superlattice_after_relaxing": {"cell_A": [[7.99, 0.0, 0.0], [0.0, 11.3, 0.0], [0.0, 0.0, 31.959]], "symbols": ["Zn", "S", "Zn", "S", "Zn", "Te", "Zn", "S", "Zn", "S", "Zn", "S", "Zn", "S", "Zn", "S", "Zn", "Te", "Mg", "S", "Zn", "Te", "Zn", "Te", "Zn", "S", "Zn", "Te", "Mg", "S", "Zn", "S", "Zn", "S", "Zn", "S", "Zn", "Te", "Zn", "S", "Zn", "S", "Zn", "S", "Zn", "S", "Zn", "S", "Zn", "Te", "Mg", "S", "Zn", "Te", "Zn", "Te", "Zn", "S", "Zn", "Te", "Mg", "S", "Zn", "S", "Al", "As", "Al", "As", "Al", "As", "Al", "As", "Al", "As", "Al", "As", "Al", "As", "Al", "As", "Al", "As", "Al", "As", "Al", "As", "Al", "As", "Al", "As", "Al", "As", "Al", "As", "Al", "As", "Al", "As", "Al", "As", "Al", "As", "Al", "As", "Al", "As", "Al", "As", "Al", "As", "Al", "As", "Al", "As", "Al", "As", "Al", "As", "Al", "As", "Al", "As", "Al", "As", "Al", "As", "Al", "As"], "positions_A": [[0.187, 11.353, 0.948], [0.154, 1.212, 2.987], [1.88, 2.838, 3.043], [1.969, 4.211, 1.051], [0.029, 11.015, 4.831], [0.031, 1.317, 6.925], [1.972, 3.031, 6.935], [1.91, 4.252, 4.931], [0.026, 5.662, 0.976], [0.064, 6.991, 2.964], [1.991, 8.376, 2.904], [1.97, 9.77, 0.953], [0.135, 5.754, 4.968], [0.061, 6.994, 6.951], [1.972, 8.37, 6.945], [1.986, 9.636, 4.924], [3.81, 11.234, 0.772], [3.926, 1.263, 2.973], [6.231, 2.662, 2.728], [6.01, 4.282, 0.904], [4.013, 10.889, 4.944], [3.944, 1.325, 6.921], [5.987, 2.91, 7.07], [6.023, 4.287, 4.893], [3.965, 5.63, 0.98], [3.946, 7.042, 2.891], [6.014, 8.202, 3.058], [6.021, 9.842, 1.036], [3.776, 5.777, 4.948], [3.945, 7.048, 7.011], [6.025, 8.23, 6.833], [6.034, 9.626, 4.933], [0.196, 11.167, 9.053], [0.146, 1.237, 10.929], [1.891, 2.878, 10.917], [1.976, 4.284, 8.951], [0.028, 10.995, 12.759], [0.011, 1.301, 14.829], [1.971, 3.025, 14.849], [1.907, 4.25, 12.845], [0.029, 5.661, 8.924], [0.057, 6.975, 10.917], [1.984, 8.34, 10.873], [1.954, 9.649, 8.926], [0.123, 5.747, 12.93], [0.031, 7.062, 14.929], [1.972, 8.48, 14.978], [1.981, 9.616, 12.866], [3.798, 11.028, 8.935], [3.938, 1.276, 10.971], [6.225, 2.713, 10.653], [6.008, 4.38, 8.878], [4.012, 10.849, 12.924], [3.957, 1.305, 14.879], [5.983, 2.911, 15.047], [6.017, 4.281, 12.864], [3.964, 5.648, 8.938], [3.942, 7.024, 10.857], [6.009, 8.179, 11.045], [6.029, 9.705, 8.961], [3.779, 5.776, 12.929], [3.975, 7.118, 14.991], [6.025, 8.446, 14.972], [6.037, 9.616, 12.908], [7.993, -0.061, 17.064], [7.986, 1.515, 18.93], [1.997, 2.938, 18.876], [2.002, 4.361, 16.858], [7.988, 0.104, 20.949], [7.988, 1.497, 22.965], [1.993, 2.913, 22.953], [1.994, 4.299, 20.927], [7.987, 0.08, 24.962], [7.984, 1.485, 26.971], [1.994, 2.896, 26.97], [1.993, 4.323, 24.966], [7.99, 0.113, 29.005], [8.005, 1.532, 31.014], [1.991, 2.947, 31.017], [1.997, 4.31, 28.977], [7.999, 5.758, 16.879], [7.986, 7.121, 18.924], [1.99, 8.525, 18.983], [1.992, 9.863, 16.963], [7.988, 5.713, 20.929], [7.989, 7.14, 22.93], [1.992, 8.562, 22.958], [1.993, 9.981, 20.958], [7.989, 5.746, 24.949], [7.986, 7.156, 26.956], [1.993, 8.572, 26.992], [1.993, 9.964, 24.973], [8.001, 5.722, 28.942], [8.019, 7.065, 30.966], [1.989, 8.503, 30.968], [1.996, 9.987, 29.015], [3.986, -0.063, 17.09], [3.996, 1.512, 18.949], [5.99, 2.948, 18.923], [5.988, 4.38, 16.934], [3.991, 0.1, 20.956], [3.99, 1.499, 22.96], [5.99, 2.91, 22.971], [5.99, 4.304, 20.963], [3.991, 0.076, 24.947], [3.995, 1.489, 26.938], [5.99, 2.908, 26.968], [5.99, 4.33, 24.97], [3.988, 0.121, 28.962], [3.975, 1.536, 30.951], [5.993, 2.924, 30.979], [5.989, 4.323, 28.971], [3.987, 5.775, 16.9], [3.992, 7.129, 18.944], [5.992, 8.531, 18.966], [5.993, 9.866, 16.939], [3.99, 5.713, 20.94], [3.989, 7.142, 22.938], [5.991, 8.557, 22.939], [5.991, 9.981, 20.944], [3.989, 5.745, 24.955], [3.992, 7.158, 26.96], [5.99, 8.578, 26.956], [5.99, 9.966, 24.943], [3.98, 5.732, 28.951], [3.964, 7.069, 30.983], [5.998, 8.396, 30.835], [5.987, 9.983, 28.969]]}, "run_times": ["r²SCAN+rVV10 relaxation of a strained layer in VASP, 2 runs (4 to 32 atoms): 62 to 3,800 s each on 16 vCPUs (AMD EPYC, Intel Xeon).", "r²SCAN and HSE06 levels of a strained layer in VASP, 2 runs (4 to 32 atoms): 31 to 1,677 s each on 16 vCPUs (AMD EPYC, Intel Xeon).", "r²SCAN levels of a strained layer, without and with spin–orbit coupling, in VASP, 2 runs (4 to 32 atoms): 34 to 763 s each on 16 vCPUs (AMD EPYC, Intel Xeon).", "r²SCAN relaxation of the superlattice in VASP (128 atoms): 3,009 s on 60 vCPUs (AMD EPYC)."]}